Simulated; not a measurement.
{"material": "amorphous Hf₆₂Ta₂₂Si₁₆ oxide", "nominal_atomic_percent": {"Hf": 19.94, "O": 67.85, "Si": 5.14, "Ta": 7.07}, "how_its_cells_were_made": "The learned potential PET-MAD-S 1.6 cooled 6 melts of about 100 atoms (starting temperature 4100 to 4500 K) at 90 to 99 K/ps, with its pressure corrected to DFT's, to 45% of their starting temperature, and then to 300 K in a few ps. VASP, in r²SCAN+rVV10 without spin, then relaxed each glass's atoms and volume at 0 K. Springs kept the hot anions from pairing. So fast a quench leaves more disorder than a real glass has, and the composition may really crystallise or unmix.", "cell": "Number 2 of 6. One cell's values scatter about the glass's.", "atoms_in_the_cell": {"Hf": 20, "O": 67, "Si": 6, "Ta": 6}, "structure": {"method": "A learned potential's quench, last relaxed in r²SCAN+rVV10 by our DFT code.", "cubic_cell_side_angstrom": 10.762, "positions_angstrom": {"Hf": [[2.61, 9.97, 7.0], [10.66, 8.64, 5.83], [3.56, 5.14, 8.58], [2.19, 2.43, 6.01], [9.6, 1.44, 0.17], [0.43, 7.2, 8.91], [8.22, 6.6, 7.83], [5.17, 1.29, 1.52], [1.98, 2.8, 1.2], [0.24, 0.84, 3.11], [10.61, 5.95, 2.7], [2.04, 8.38, 3.64], [2.57, 5.9, 0.92], [2.05, 10.46, 10.61], [7.15, 3.88, 8.86], [5.22, 1.19, 5.51], [4.04, 1.94, 9.06], [8.16, 10.44, 5.56], [8.19, 6.62, 0.46], [5.05, 8.29, 0.29]], "O": [[6.83, 5.14, 1.1], [10.48, 0.89, 9.19], [9.93, 10.5, 4.52], [9.82, 10.0, 7.08], [7.39, 10.23, 7.39], [0.94, 9.65, 2.39], [8.5, 8.36, 5.45], [10.22, 6.79, 6.86], [2.44, 4.45, 5.36], [6.45, 7.67, 3.65], [5.14, 3.75, 9.0], [10.74, 5.12, 4.45], [8.53, 6.23, 2.8], [3.23, 9.11, 0.52], [6.88, 7.94, 0.91], [1.16, 0.89, 7.05], [9.56, 8.02, 1.6], [2.02, 1.84, 2.92], [9.43, 1.63, 6.71], [1.58, 9.62, 5.17], [6.55, 7.53, 7.44], [7.84, 4.76, 7.28], [4.51, 5.41, 3.99], [5.64, 9.25, 9.3], [7.41, 5.83, 9.53], [7.02, 1.85, 1.88], [9.6, 2.26, 2.44], [1.87, 6.81, 10.16], [2.87, 3.09, 7.82], [2.94, 4.29, 10.47], [10.38, 7.75, 3.95], [0.34, 3.15, 10.71], [3.28, 0.73, 5.73], [4.46, 6.45, 1.36], [0.46, 2.11, 4.82], [9.59, 10.62, 1.55], [3.29, 1.44, 0.29], [6.74, 4.04, 3.51], [5.45, 9.98, 1.55], [7.37, 2.03, 8.25], [5.97, 10.02, 5.29], [9.24, 7.53, 9.43], [1.51, 7.07, 2.23], [4.96, 0.72, 3.48], [4.44, 5.36, 6.77], [1.17, 8.67, 7.64], [10.33, 5.23, 9.03], [7.69, 9.81, 3.33], [1.7, 7.09, 5.23], [0.3, 3.71, 6.67], [2.85, 0.12, 8.85], [9.89, 5.34, 0.8], [1.45, 4.6, 2.01], [0.45, 9.16, 10.59], [4.44, 3.06, 5.38], [8.13, 0.27, 10.18], [5.09, 1.02, 7.62], [4.56, 6.98, 9.2], [4.53, 3.37, 1.81], [0.83, 1.03, 0.89], [7.26, 1.44, 4.79], [8.72, 3.34, 10.2], [8.93, 3.41, 4.86], [5.6, 1.26, 10.25], [1.83, 5.85, 7.75], [4.11, 8.72, 7.17], [3.93, 8.71, 3.54]], "Si": [[10.07, 2.8, 5.76], [10.42, 0.66, 7.62], [4.1, 4.68, 5.36], [10.48, 9.3, 1.27], [10.08, 4.31, 10.29], [5.23, 8.1, 8.14]], "Ta": [[7.91, 2.61, 3.42], [5.47, 4.9, 2.32], [6.81, 0.37, 8.89], [8.36, 8.01, 3.52], [0.9, 5.57, 6.04], [5.67, 9.46, 3.47]]}}, "density": {"method": "The volume that VASP's r²SCAN+rVV10 gave after the learned potential's quench.", "known_error": "It was 4% from the measured density (root mean square) in 45 oxide glasses and dense films.", "g_per_cm3": 7.85}, "thermal_conductivity": {"method": "Calculated by the harmonic theory of Allen and Feldman, in r²SCAN+rVV10 without spin, by our plane-wave PAW DFT code. That relaxed the cell's atoms again at its volume, to 0.003 eV/Å, and found its force constants by perturbation theory, at 500 eV and Γ. They were interpolated to 4×4×4 wavevectors, with the long-ranged forces of the Born charges. A mode's diffusivity sums its couplings to the others by the heat flux, and we gave that sum's delta function a Gaussian's standard deviation of 1.2 meV, which is four spacings of the lower half of the modes. The modes have Bose–Einstein statistics, and the structure is frozen at every temperature. Anharmonicity, the long free paths of sound waves, any electrons' heat and a film's interfaces are left out.", "known_error": "It usually reads low, and it failed its check on films. For about 55 bulk oxide glasses at room temperature, it gave a median 0.8 of the measured value, and 0.65 to 1.1 for eight in ten. About a quarter of those were measured as diffusivities, which we multiplied by our own heat capacities. For 19 oxide and nitride films the median was 0.8 too, but that range was 0.5 to 1.6, and it predicted the changes between one laboratory's films no better than assuming none. In–Zn and In–Ga–Zn oxides read 0.45 to 0.75, and no oxide of Hf or Zr could be checked. Other temperatures are nearly unchecked, and the cold values can be much lower still, as Si₃N₄'s was at 100 K.", "at_300_k_w_per_m_k": 0.699, "along_x_y_and_z_at_300_k_w_per_m_k": [0.743, 0.684, 0.671], "by_temperature_w_per_m_k": {"100 K": 0.353, "150 K": 0.478, "200 K": 0.574, "250 K": 0.646, "300 K": 0.699, "400 K": 0.769, "500 K": 0.809, "600 K": 0.834}}, "dielectric_response": {"method": "Perturbation theory in r²SCAN+rVV10 by our DFT code, on a shifted 2×2×2 mesh, with the ions' part from the harmonic modes at Γ. One soft mode can dominate that part in a cell.", "known_error": "These weren't themselves checked against measurements. In 356 oxide cells both constants were a median 2% above those of a method in VASP, whose static constant erred by about 25% against measured oxides. That one was 1.6 to 1.8 times too high for five of nine films with much La or Zr, and only 0.4 to 0.6 of the four highest measured constants, those of Nb₂O₅, SrTa₂O₆, LaLuO₃ and a bismuth borate.", "electronic_dielectric_constant": 4.0, "static_dielectric_constant": 17.2, "mean_born_charges_e": {"Hf": 5.01, "O": -2.34, "Si": 3.55, "Ta": 5.88}}, "run_times": ["r²SCAN+rVV10 relaxation, perturbation theory with a field and Allen–Feldman sums in our DFT code (99 atoms): 646 s on 16 vCPUs (AMD EPYC)."]}